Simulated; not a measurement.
{"formula": "SrSiN2", "space_group": "P2_1/c", "property": "surface energy and band edges", "of": {"face": "(1 0 0)", "termination": "Sr, with 2 N at 0.69 Å beneath it as cut"}, "method": {"name": "r²SCAN on a slab, with HSE06 for the band edges that are marked so", "program": "dft", "known_error": "In our tests on ten faces, ionisation energies were on average 0.4 eV off in HSE06 and 0.8 in r²SCAN, and up to 1.1 and 1.7 too low (MgO), and seven faces' affinities 0.3 and 0.4 eV off on average, and up to 0.9 and 1.2; the surface energy is untested."}, "notes": ["The cut breaks 29.9 Sr–N (2.77 to 3.16 Å) bonds per nm², for the two new faces together.", "The slab is bare and stoichiometric. A learned potential (PET-OMat) chose its cut and starting positions, from which r²SCAN relaxed it, with its middle held. A reconstruction may have been missed.", "The remaining notes are on the crystal's structure and ground state.", "The gap in r²SCAN is typically 20 to 30% too narrow, by our tests."], "caution": "Some of these results are doubtful; see the notes after them.", "structure": {"cell": {"a": 5.995, "b": 7.273, "c": 5.509, "beta": 113.49}, "sites": [["Sr", "4e", 0.1617, 0.0707, 0.3241], ["Si", "4e", 0.3926, 0.6413, 0.4343], ["N", "4e", 0.2819, 0.7274, 0.1188], ["N", "4e", 0.2932, 0.0899, 0.9162]], "relaxed_in": "r²SCAN", "starting_structure": "a measured one from the Crystallography Open Database", "slab": {"atoms": 48, "thickness_A": 16.5, "surface_cell": {"a": 5.51, "b": 7.27, "gamma": 90.0}}}, "values": {"surface_energy_J_per_m2": 0.68, "ionisation_energy_eV": 2.21, "electron_affinity_eV": -1.19, "ionisation_energy_hse06_eV": 2.68, "electron_affinity_hse06_eV": -1.4, "tensile_surface_stress_averaged_over_directions_N_per_m": 0.4, "outer_atoms_move_out_from_slab_middle_A": {"Sr": -0.17}}, "ground_state": {"method": "r²SCAN", "program": "dft", "energy_above_hull_meV_per_atom": 0, "magnetic_order": "none"}, "notes_on_the_results": {"notes": ["The slab's lowest empty level lies 1.9 eV below the crystal's conduction band. It isn't counted as a state of the face, since it is bound by under 0.7 eV, if at all, and so probably spreads into the vacuum.", "The surface stress isn't converged with thickness: a thinner slab gives 0.0 N/m."]}, "run_times": {"this_property": ["The learned potential PET-OMat, first guess at the structure, which DFT may not use (16 atoms): 9 s on 4 vCPUs (Intel Xeon).", "The learned potential PET-OMat, screening and relaxations of candidate slabs, 3 runs (at most 128 atoms): from 1.7 min (1 face) to 12 min (14 faces) on 16 vCPUs, summing to 16 min.", "r²SCAN relaxation in a fixed cell (32 atoms, 9 k-points, cell with vacuum, 6 steps): 17 s on 4 vCPUs (AMD EPYC 9R45).", "r²SCAN relaxation in a fixed cell, 5 runs (cell with vacuum): from 8 s (32 atoms, 9 k-points, 8 steps) to 39 s (80 atoms, 6 k-points, 6 steps) on 16 vCPUs (AMD EPYC), summing to 2.0 min.", "r²SCAN single point, 6 runs: from 8 s (16 atoms, 60 k-points) to 25 s (32 atoms, 9 k-points, cell with vacuum) on 4 vCPUs, summing to 95 s.", "r²SCAN single point, 6 runs (cell with vacuum): from 11 s (32 atoms, 16 k-points) to 37 s (80 atoms, 12 k-points) on 16 vCPUs (AMD EPYC), summing to 1.9 min.", "r²SCAN single point with band energies, 3 runs (cell with vacuum): from 42 s (48 atoms, 12 k-points, bands at 22 k-points) to 97 s (80 atoms, 12 k-points, bands at 22 k-points) on 16 vCPUs (AMD EPYC), summing to 3.1 min.", "r²SCAN single point with band energies, 2 runs (16 atoms, bands at 1 k-point): 8 s (24 k-points) and 10 s (45 k-points) on 4 vCPUs (AMD EPYC).", "HSE06 single point with band energies (16 atoms, 24 k-points, bands at 3 k-points): 19 s on 16 vCPUs (AMD EPYC).", "HSE06 single point, 3 runs (cell with vacuum): from 2.7 min (32 atoms, 6 k-points) to 11 min (48 atoms, 6 k-points) on 16 vCPUs (AMD EPYC), summing to 18 min.", "Together these used 11 vCPU-hours.", "These runs were for 3 cuts of its faces together."]}}